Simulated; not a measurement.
{"formula": "Cs2LiEuBr6", "space_group": "Fm-3m", "property": "magnetic ordering temperature, exchange couplings and magnons", "method": {"name": "r²SCAN+U (U = 5.4 eV on Eu) linear response, with a classical Monte Carlo", "program": "The DFT code and UppASD 6.0.2", "known_error": "Our tests had too few crystals with such spins to give its error."}, "notes": ["These values belong to the calculated collinear order, which may well not be the real one, and another order would have others.", "The spins are turned slightly, with all the electrons free to relax, and the energy is mapped on E = −Σ J e·e over pairs of unit vectors, so a positive J favours parallel spins.", "The response is on a k-mesh of 30 points, with 412 empty bands and a smearing of 0.05 eV.", "The Curie–Weiss temperature is much rougher than an ordering temperature, and can have the wrong sign where couplings compete.", "With the same couplings, quantum spins S would have mean-field and Curie–Weiss temperatures (S + 1)/S times as large as these classical ones.", "The model leaves out the spins' dipolar energy, which matters where they order at a few kelvin.", "With a U the couplings and magnons may still be too strong. Classical spins order too low, which can hide that in the temperature.", "The remaining notes are on the crystal's structure and ground state.", "r²SCAN puts Eu's filled 4f levels too high, which narrows the gap of a compound of divalent Eu or closes it, and its volume can be 5% too small. It also binds trivalent Eu too weakly, by about 0.6 eV for each Eu atom beyond its usual error, in our test against measurement.", "Beside the open 4f shell of trivalent Ce, Eu or Yb, the gap in r²SCAN+rVV10 usually opens at the 4f levels, and was 4 to 8 times too narrow in our tests on five oxides.", "r²SCAN+rVV10 can choose the wrong magnetic order, or give one to a crystal that really has none."], "caution": "Some of these results are doubtful; see the notes after them.", "structure": {"cell": {"a": 11.042}, "sites": [["Cs", "8c", 0.25, 0.25, 0.25], ["Li", "4a", 0, 0, 0], ["Eu", "4b", 0.5, 0.5, 0.5], ["Br", "24e", 0.2439, 0, 0]], "relaxed_in": "r²SCAN+rVV10", "starting_structure": "a guess, made by putting other elements into another crystal's structure, and relaxing or resizing it with learned potentials"}, "values": {"neel_temperature_K": null}, "ground_state": {"method": "r²SCAN+rVV10", "program": "dft", "energy_above_hull_meV_per_atom": 0, "magnetic_order": "antiferromagnetic"}, "notes_on_the_results": {"notes": ["None of the figures below is given as a value, since its Eu has the moment of the trivalent ion, whose real orbital moment cancels its spin, so that the real crystal may lack the model's spins on Eu.", "In this calculation it is an insulator, with a gap of 0.62 eV. That is judged on a k-mesh, between whose points so narrow a gap may close. Its spins are Eu 5.99 μB, with what they induce around them.", "The chief couplings in meV, each with the first atom's number of such neighbours and how their spins lie: Eu–Eu −0.15 (6 at 7.81 Å, half opposed), −0.02 (6 at 7.81 Å, 67% opposed).", "All of one atom's couplings add up to: Eu +0.08 meV. In such a sum each counts as positive where it favours this order. The model fades them out between 7 and 14 Å, and each sum is of the faded ones, though the chief couplings are given whole. Pairs that the crystal's symmetry relates have different couplings in this order, which no Heisenberg model on a rigid lattice would give. One cause may be that the order strains the cell, so that the pairs' lengths differ from those listed by up to 0.05 Å. The couplings are therefore averaged, and then add up to: Eu +0.16 meV. In the model, parallel spins lie 0.57 meV per spin above this order, with the structure held.", "Cooled in UppASD, the model ends in a spiral or canted state, 0.08 meV per spin below this order. That gain is 50.1% of the cooled state's energy. In that state the Eu–Eu pairs at 7.81 Å that are parallel in this order have a mean cosine of −0.20, and the Eu–Eu pairs at 7.81 Å that are opposed in this order have a mean cosine of −0.43. That is for the averaged couplings. With those that were calculated, a small turn lowers this order's energy markedly, so a canted state or another order may lie lower.", "In a classical Monte Carlo (UppASD) the cooled state orders at 0.41 K, against 1.3 K in mean field. That state isn't the collinear order that was calculated. Couplings from small turns may not hold so far from the calculated order, so they suggest only that turning some spins would lower it. In one direction its order has next to no stiffness, since its layers or chains are hardly coupled or since couplings cancel, and a lone layer or chain of such spins never quite orders. So the Monte Carlo's figure is only an estimate: the temperature at which the order spreads across the finite sample that was simulated, or across one of its layers. Whether and where the real crystal orders would depend on its anisotropy and on quantum fluctuations, which are left out. The Curie–Weiss temperature is −3.8 K for these classical spins.", "In our tests this response put near neighbours' couplings up to about 4 meV too far in favour of the order that it started from. With couplings as weak as these, that can decide whether the order is stable, and raise its temperature and its magnons' energies and speeds.", "The remaining notes are on the crystal's structure and ground state.", "Its Eu has a moment of about 6 μB, which marks it as trivalent, or nearly so. The real trivalent ion has no moment in its ground state, since its orbital moment, which is left out here, cancels its spin. r²SCAN+rVV10 also puts its one empty majority-spin 4f level at or just above the Fermi level, which closes any real gap or makes it far too narrow.", "In its magnetic order, a distortion strains the crystal by up to 1.3% and shifts atoms by up to 0.01 Å, which is averaged out in the structure that is given."]}, "run_times": {"this_property": ["r²SCAN+U single point (40 atoms, 12 k-points, spin-polarised, light settings): 26 s on 16 vCPUs (Intel Xeon).", "r²SCAN+U single point with exchange couplings (40 atoms, 30 k-points, spin-polarised): 23 min on 32 vCPUs (Intel Xeon).", "UppASD, classical Heisenberg Monte Carlo temperature scan with the model's ground state (4 spins and 84 couplings per cell, supercells of some thousands of spins): 18 s on 16 vCPUs (Intel Xeon).", "Together these used 12 vCPU-hours."]}}